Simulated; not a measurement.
{"formula": "BaWN3", "space_group": "P1", "property": "spin–orbit splittings at the band edges", "method": {"name": "r²SCAN with spin–orbit coupling", "program": "dft", "known_error": "In our tests on 11 semiconductors with no atom heavier than tellurium, r²SCAN's split-off energies were typically 5% under the measured ones (in Carrier and Wei, arXiv:cond-mat/0403409), while its gaps are usually too narrow, and its spin splittings have had only one test against measurement (Sakano et al., arXiv:1205.3005)."}, "notes": ["The bands, and so the gap, were made self-consistent with spin–orbit coupling, with no atom moved.", "Coordinates of k are in the reciprocal axes of the conventional cell.", "The remaining notes are on the crystal's structure and ground state.", "The gap in r²SCAN is typically 20 to 30% too narrow, by our tests.", "With spin–orbit coupling a gap in r²SCAN is usually too narrow, so it needn't be nearer the real one than the gap without."], "caution": "The crystal's structure or ground state is in some doubt; see the notes after the results.", "values": {"r²SCAN_gap_without_the_coupling_eV": 1.49, "r²SCAN_gap_with_the_coupling_eV": 1.37, "valence_top_at": "zone-boundary point k = (0.5, 0, 0.5)", "conduction_bottom_at": "near k = (0.2, 0.16, −0.4)", "valence_spin_splitting_meV": 0, "valence_spin_splitting_coefficient_α_eV_Å": 0.07, "conduction_spin_splitting_meV": 180}, "structure": {"cell": {"a": 4.296, "b": 6.08, "c": 6.495, "alpha": 88.33, "beta": 89.79, "gamma": 88.25}, "sites": [["Ba", "1a", 0, 0, 0], ["Ba", "1a", 0.0199, 0.418, 0.3983], ["W", "1a", 0.5097, 0.4783, 0.8253], ["W", "1a", 0.5516, 0.966, 0.525], ["N", "1a", 0.1718, 0.5492, 0.0148], ["N", "1a", 0.4641, 0.1947, 0.7325], ["N", "1a", 0.481, 0.6447, 0.5843], ["N", "1a", 0.4951, 0.0842, 0.2688], ["N", "1a", 0.8737, 0.5252, 0.9599], ["N", "1a", 0.969, 0.9548, 0.5532]], "relaxed_in": "r²SCAN", "starting_structure": "a calculated one from the Alexandria database"}, "ground_state": {"method": "r²SCAN", "program": "dft", "energy_above_hull_meV_per_atom": 79, "magnetic_order": "none"}, "notes_on_the_results": {"notes": ["Without the coupling, neither edge is a threefold level that lies clear of the other bands, so no split-off energy is given.", "Spins at the valence edge: the band's two branches lie within 1 meV of each other. Near the zone-boundary point k = (0.5, 0, 0.5) they part by 2αk, with a linear coefficient α of 0.07 eV Å roughly along [1 2 −3] and next to nothing across it. The spins keep mostly to one axis, roughly along [2 −3 0]. Their component along it makes up 92% of their squared length, with each direction of k weighted by its splitting squared. Rashba's pattern makes up 40% of the spins' squared length, with the same weights.", "Spins at the conduction edge: the band's two branches lie 180 meV apart, with their spins roughly along [3 2 −1]. The edge is a valley away from the k-points at which time reversal makes them meet, so it has no linear coefficient. Of such points the band comes nearest to the edge at the zone-boundary point k = (0, 0, 0.5), 322 meV higher, near which its branches part by 2αk, with α of 1.36 eV Å roughly along [1 −3 2], 0.59 roughly along [3 1 1], and next to nothing at right angles to both.", "The remaining notes are on the crystal's structure and ground state.", "Another structure of this formula, one from the Materials Project in space group P2_1/c, lies 42 meV per atom below the crystal."]}, "run_times": {"this_property": ["r²SCAN+SOC single point with band energies (10 atoms, 54 k-points, with a search for the band edges over many further k-points): 36 s on 16 vCPUs (Intel Xeon)."]}}